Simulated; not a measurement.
{"formula": "Na2Ta4O11", "space_group": "R-3c", "property": "large polarons", "method": {"name": "r²SCAN, by Fröhlich's model and Feynman's solution of it, from the band masses, the Born charges and the vibrations at Γ", "program": "dft", "known_error": "In our tests on six simple semiconductors and halides, the electrons' coupling lay within 20% of the value that follows from measurements in five (listed by Devreese, arXiv:cond-mat/0004497) and was half of it in CuCl (whose measured phonon we took from memory), and holes, edges of d or f bands and compounds of Pb, Bi or Po weren't tested."}, "notes": ["Spin–orbit coupling is left out. Where an edge is made of the levels of Ta, other than s levels, it can change that carrier's mass severalfold, and the other values change with the mass.", "Masses are in electron masses, at the polar phonons' energy from each band edge, and α is the Fröhlich coupling. The model leaves out short-range forces, which can trap a carrier whatever its α.", "Here k is in the reciprocal vectors of the cell that is given.", "The remaining notes are on the crystal's structure and ground state.", "In a wide-gap oxide of Ti, V, Nb, Ta, Mo or W, the gap in r²SCAN is typically 0 to 15% below the measured edge of absorption, by our tests.", "With spin–orbit coupling a gap in r²SCAN is usually too narrow, so it needn't be nearer the real one than the gap without."], "caution": "The crystal's structure or ground state is in some doubt; see the notes after the results.", "values": {"electron_frohlich_coupling": 4.26, "electron_polaron_binding_meV": 347, "electron_polaron_mass_m_e": null, "hole_frohlich_coupling": 5.09, "hole_polaron_binding_meV": 424, "hole_polaron_mass_m_e": null, "mean_longitudinal_polar_phonon_meV": 76}, "structure": {"cell": {"a": 6.212, "c": 36.685}, "sites": [["Na", "12c", 0, 0, 0.1655], ["Ta", "6b", 0, 0, 0], ["Ta", "18e", 0.3633, 0, 0.25], ["O", "12c", 0, 0, 0.0939], ["O", "18e", 0.752, 0, 0.25], ["O", "36f", 0.0319, 0.2775, 0.5307]], "relaxed_in": "r²SCAN", "starting_structure": "a measured one from the Crystallography Open Database"}, "ground_state": {"method": "r²SCAN", "program": "dft", "energy_above_hull_meV_per_atom": 0, "magnetic_order": "none"}, "notes_on_the_results": {"notes": ["ε∞ is 4.76 and ε₀ is 53.6, and 1/ε∞ − 1/ε₀, as a mean over directions, is 0.191. The longitudinal polar modes that screen most lie between 35 and 101 meV.", "Electrons, at the zone-boundary point k = (0, 0.5, 1): the conductivity mass is 2.0, and α uses ⟨√m⟩² = 2.6. Summed over the polar modes, α is 4.26, and with a mean phonon of 77 meV the length √(ħ/2mω) is 4.3 Å. The polaron is bound by 347 meV, and its mass is 9.4. With the band's anisotropy, the coupling adds to the polaron's mass, to first order, as α = 6.27 would in a round band. By direction and band, the masses run from about 0.98 to 18 or more, so one mass stands for them only roughly. The polaron's mass counts as no value, since at so strong a coupling it rises steeply with any error in α, and the carrier may trap itself.", "Holes, at Γ: the conductivity mass is 4.6, and α uses ⟨√m⟩² = 3.8, over 2 bands. Summed over the polar modes, α is 5.09, and with a mean phonon of 77 meV the length √(ħ/2mω) is 3.6 Å. The polaron is bound by 424 meV, and its mass is 25. With the band's anisotropy, the coupling adds to the polaron's mass, to first order, as α = 6.01 would in a round band. The bands' mixing, which is left out, would make the polaron heavier. By direction and band, the masses run from about 1.3 to 6.9 or more, so one mass stands for them only roughly. The polaron's mass counts as no value, since at so strong a coupling it rises steeply with any error in α, and the carrier may trap itself. Another valley at the zone-boundary point k = (0, 0.5, 1), 0.12 eV further from the gap, is left out. By another interpolation of the bands, summed over the whole zone with any other valleys, the conductivity mass is about 4.1 instead.", "Each band within 0.12 eV of an edge is calculated out to 0.4 Å⁻¹ from it, and interpolated smoothly between the calculated directions. The conductivity mass is from the carriers' mean squared speed in those bands, by Boltzmann's weights. Their kT is set to two fifths of the phonons' energy, so that a parabolic band's current would be carried at that energy.", "For the coupling and the range of masses, a band is taken as a parabola in each direction, which understates α and the polaron's mass where it flattens further out. Where it doesn't reach the phonons' energy, the parabola is fitted where it comes nearest to that, and is rough. In the coupling, a split-off band counts by its Boltzmann factor at 300 K, or is left out if it's over 0.04 eV away and flat in some direction. A polaron's mass is the conductivity mass times the factor that Feynman's whole solution gives for the ellipsoid that best fits its band.", "The remaining notes are on the crystal's structure and ground state.", "The ground state's band edges weren't searched for again with spin–orbit coupling, so its gap with that may be too wide."]}, "run_times": {"this_property": ["r²SCAN DFPT Γ-point phonons, permittivity and Born charges with their ground state (34 atoms, 32 k-points, further k-points of its own for the field's response): 93 s on 16 vCPUs (AMD EPYC).", "r²SCAN single point with band energies, 2 runs (34 atoms, 32 k-points): 19 s (bands at 56 k-points) and 25 s (bands at 98 k-points) on 16 vCPUs (AMD EPYC).", "r²SCAN single point with band energies, 2 runs (34 atoms, 32 k-points, bands at 5 k-points): 14 to 15 s each on 4 vCPUs (AMD EPYC).", "Together these used 38 vCPU-minutes."]}}